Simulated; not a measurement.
{"formula": "Mn7(PO4)6", "space_group": "P-1", "property": "magnetic ground state among collinear orders", "method": {"name": "r²SCAN+U (U = 1.7 eV on Mn)", "program": "dft", "known_error": "On oxides and halides with a U in our tests, it told rightly whether a magnet has a net moment or is an antiferromagnet in 158 of 184, missed measured ordered moments by 0.3 μB on average, and gave an order to 10 of 11 that really have none. Its competing phases and elements may have used any of our builds. Put on one zero, their energies agreed within 0.13 meV per atom in nine of ten, but about one magnetic run in fifty ended in another state."}, "notes": ["The moments are spins alone, and a site's is that within a sphere whose radius is about 0.4 of its atom's shortest bond.", "A label such as Mn1 counts that element's sites, in the structure's order.", "In our tests on oxides of divalent Mn or Ni, the gap in r²SCAN with a U was mostly too narrow, by up to 1.8 eV."], "caution": "Some of these results are doubtful; see the notes after them.", "values": {"magnetic_order": "ferrimagnetic", "kind_of_order_is_decided_in_this_method": false, "net_moment_μB_per_formula_unit": 21.0, "magnetisation_T": 0.57, "site_moments_μB": {"Mn1": -4.32, "Mn2": 3.35, "Mn3": 4.17, "Mn4": 3.29, "O6": 0.06, "O12": 0.04}, "list_of_orders": [{"order": "spins opposed in none of the Mn4–Mn4 pairs at 3.10 Å, all of the Mn1–Mn3 pairs at 3.37 Å, none of the Mn1–Mn4 pairs at 3.66 Å and all of the Mn2–Mn2 pairs at 4.01 Å", "energy_meV_per_magnetic_atom": -1.8}, {"order": "spins opposed in none of the Mn4–Mn4 pairs at 3.10 Å, none of the Mn1–Mn3 pairs at 3.37 Å, all of the Mn1–Mn4 pairs at 3.66 Å and all of the Mn2–Mn2 pairs at 4.01 Å", "energy_meV_per_magnetic_atom": -1.0}, {"order": "the ground state's order (spins opposed in none of the Mn4–Mn4 pairs at 3.10 Å, all of the Mn1–Mn3 pairs at 3.37 Å, all of the Mn1–Mn4 pairs at 3.66 Å and none of the Mn2–Mn2 pairs at 4.01 Å)", "energy_meV_per_magnetic_atom": -0.5}, {"order": "spins opposed in all of the Mn4–Mn4 pairs at 3.10 Å, all of the Mn1–Mn3 pairs at 3.37 Å, none of the Mn1–Mn4 pairs at 3.66 Å and none of the Mn2–Mn2 pairs at 4.01 Å", "energy_meV_per_magnetic_atom": -0.4}, {"order": "parallel spins", "energy_meV_per_magnetic_atom": 0}]}, "structure": {"cell": {"a": 6.337, "b": 8.335, "c": 9.147, "alpha": 100.45, "beta": 108.38, "gamma": 103.17}, "sites": [["Mn", "1a", 0, 0, 0], ["Mn", "2i", 0.0631, 0.7544, 0.5441], ["Mn", "2i", 0.269, 0.8007, 0.2547], ["Mn", "2i", 0.3659, 0.4457, 0.1069], ["P", "2i", 0.1092, 0.6115, 0.8518], ["P", "2i", 0.2376, 0.1642, 0.7733], ["P", "2i", 0.392, 0.2248, 0.3654], ["O", "2i", 0.0186, 0.2041, 0.6654], ["O", "2i", 0.1019, 0.6113, 0.6836], ["O", "2i", 0.1156, 0.5217, 0.1606], ["O", "2i", 0.1454, 0.7821, 0.9625], ["O", "2i", 0.2279, 0.2009, 0.9434], ["O", "2i", 0.2246, 0.9808, 0.7142], ["O", "2i", 0.2413, 0.2571, 0.4621], ["O", "2i", 0.2731, 0.0511, 0.2376], ["O", "2i", 0.3123, 0.5347, 0.9222], ["O", "2i", 0.3678, 0.7711, 0.5135], ["O", "2i", 0.4414, 0.3689, 0.2866], ["O", "2i", 0.461, 0.2842, 0.7747]], "relaxed_in": "r²SCAN+U (U = 1.7 eV on Mn)", "starting_structure": "a calculated one from the Alexandria database"}, "ground_state": {"method": "r²SCAN+U", "program": "dft", "energy_above_hull_meV_per_atom": 5}, "notes_on_the_results": {"notes": ["By their coarse meshes of k-points, the list's energies can be several meV off.", "The magnetic order is undecided, since the lowest states are too close to rank with confidence. One of them has opposed spins and no net moment, and the values are for another. Spins are parallel out to 3.34 Å, and opposed in all of the Mn1–Mn3 pairs at 3.36 Å and in all of the Mn1–Mn4 pairs at 3.67 Å.", "No state is clearly lower than this one, of those found from 46 collinear starts. The list's distances and energies, per Mn, are from rougher runs with fewer k-points, on the structure relaxed from parallel spins. With the two compared states relaxed and with the full k-points, this state lies 0.7 meV per Mn below parallel spins. The order that is lowest in the list has no final run to set against this one, so the pattern of the opposed spins is in doubt. The gap depends on the order: in r²SCAN+U and on the same k-points, another state, with opposed spins and no net moment, has a gap that is 0.31 eV wider. In the rougher runs, an opposed order at −0.3 meV per Mn has a gap in r²SCAN+U that is 0.53 eV wider than parallel spins'. The list leaves out further states, from −0.3 up.", "The electrons with a U may settle in several states, and this is the lowest that a search found in this cell."]}}